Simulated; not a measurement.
{"formula": "Ca2ScTaO6", "space_group": "P2_1/c", "property": "phonon spectrum", "method": {"name": "harmonic phonons by finite displacements in r²SCAN", "program": "The DFT code for the forces and phonopy 4.13 for the interpolation, with our own scripts for the force constants and sums", "known_error": "In our tests of r²SCAN on insulators without moments, the highest optical frequency at Γ, without any longitudinal shift, was typically 1.3% from the measured one (91 crystals) and the entropy at 298 K 1.2% (62), with nine in ten within about 6 and 4%, but one soft polar mode was 30% too low."}, "notes": ["The force constants are from frozen waves at 8 distinct wavevectors, on a superlattice that is at least 10 Å across.", "The LO–TO splitting is from Born charges and ε∞ found by perturbation theory with r²SCAN.", "The sums over the modes are given whether or not the crystal survives to each temperature, and leave out anharmonicity and thermal expansion.", "An instability between the calculated wavevectors could be missed, as could a weak one to a uniform strain.", "The Debye temperature is that of a Debye spectrum with the same mean frequency, and can lie far from the usual one, which rests on the sound waves.", "The dispersion's lines are in the reciprocal axes of the conventional cell, and run from Γ up to the wave that doubles the primitive cell. A point with * is interpolated, which is least sure for the lowest branches, and can make a real mode imaginary. At ζ = 0 the longitudinal modes have their shift for that direction.", "Wavevectors q are in the reciprocal axes of the conventional cell.", "The values leave out spin–orbit coupling.", "The remaining notes are on the crystal's structure and ground state.", "In a wide-gap oxide of Ti, V, Nb, Ta, Mo or W, the gap in r²SCAN is typically 0 to 15% below the measured edge of absorption, by our tests."], "values": {"has_imaginary_modes": false, "highest_frequency_cm-1": 812, "optical_frequencies_at_gamma_cm-1": [94, 104, 134, 140, 146, 147, 163, 175, 176, 182, 183, 194, 197, 210, 212, 212, 224, 225, 226, 231, 242, 260, 261, 277, 279, 281, 288, 291, 302, 326, 327, 327, 348, 354, 362, 371, 375, 397, 424, 425, 446, 448, 454, 477, 481, 514, 529, 530, 540, 548, 553, 574, 578, 583, 733, 797, 812], "frequencies_at_zone_boundary_cm-1": {"q = (0, 0, 1/2)": [75, 75, 81, 81, 126, 126, 132, 132, 157, 157, 178, 178, 184, 184, 201, 201, 204, 204, 224, 224, 238, 238, 246, 246, 262, 262, 274, 274, 291, 291, 314, 314, 332, 332, 339, 339, 363, 363, 367, 367, 432, 432, 442, 442, 466, 466, 476, 476, 524, 524, 549, 549, 557, 557, 580, 580, 738, 738, 806, 806], "q = (1/2, 1/2, 1/2)": [85, 85, 90, 90, 129, 129, 139, 139, 146, 146, 150, 150, 163, 163, 191, 191, 214, 214, 228, 228, 235, 235, 249, 249, 267, 267, 275, 275, 288, 288, 315, 315, 322, 322, 362, 362, 374, 374, 406, 406, 410, 410, 422, 422, 475, 475, 483, 483, 528, 528, 531, 531, 547, 547, 581, 581, 734, 734, 797, 797], "q = (1/2, 0, 0)": [93, 99, 101, 116, 119, 125, 125, 127, 128, 140, 158, 180, 182, 183, 200, 203, 203, 203, 226, 227, 232, 239, 247, 252, 264, 279, 280, 302, 304, 309, 324, 331, 332, 346, 350, 352, 354, 358, 377, 378, 393, 397, 422, 434, 466, 476, 501, 502, 527, 528, 539, 540, 568, 576, 577, 586, 741, 744, 804, 806], "q = (0, 1/2, 1/2)": [93, 93, 110, 110, 115, 115, 126, 126, 143, 143, 168, 168, 195, 195, 206, 206, 214, 214, 217, 217, 244, 244, 267, 267, 286, 286, 288, 288, 307, 307, 324, 324, 330, 330, 334, 334, 358, 358, 384, 384, 409, 409, 429, 429, 455, 455, 495, 495, 530, 530, 543, 543, 574, 574, 584, 584, 745, 745, 805, 805], "q = (0, 1/2, 0)": [98, 98, 102, 102, 113, 113, 141, 141, 161, 161, 165, 165, 178, 178, 186, 186, 204, 204, 235, 235, 239, 239, 255, 255, 273, 273, 292, 292, 305, 305, 331, 331, 333, 333, 337, 337, 359, 359, 380, 380, 412, 412, 429, 429, 468, 468, 484, 484, 533, 533, 541, 541, 564, 564, 584, 584, 744, 744, 802, 802], "q = (1/2, 0, 1/2)": [98, 98, 100, 100, 116, 116, 140, 140, 143, 143, 158, 158, 188, 188, 196, 196, 206, 206, 219, 219, 240, 240, 253, 253, 262, 262, 279, 279, 313, 313, 315, 315, 333, 333, 348, 348, 364, 364, 384, 384, 401, 401, 422, 422, 479, 479, 493, 493, 530, 530, 540, 540, 572, 572, 573, 573, 741, 741, 803, 803], "q = (1/2, 1/2, 0)": [105, 105, 107, 107, 115, 115, 140, 140, 145, 145, 153, 153, 175, 175, 181, 181, 203, 203, 227, 227, 230, 230, 248, 248, 278, 278, 295, 295, 304, 304, 309, 309, 347, 347, 363, 363, 380, 380, 380, 380, 407, 407, 411, 411, 473, 473, 491, 491, 529, 529, 535, 535, 552, 552, 581, 581, 739, 739, 797, 797]}, "dispersion_cm-1": {"(ζ, 0, 0)": {"ζ = 0": [0, 0, 0, 94, 104, 134, 145, 147, 154, 163, 175, 176, 182, 183, 197, 197, 210, 212, 212, 225, 226, 227, 242, 260, 261, 277, 279, 281, 286, 289, 291, 316, 326, 327, 327, 348, 361, 371, 375, 397, 423, 424, 446, 448, 454, 468, 477, 481, 516, 529, 530, 548, 549, 574, 578, 583, 733, 742, 797, 812], "ζ = 1/4*": [57, 72, 106, 106, 114, 119, 132, 134, 143, 154, 163, 175, 177, 178, 199, 202, 203, 207, 217, 219, 237, 244, 245, 261, 268, 273, 279, 284, 299, 311, 312, 318, 326, 329, 334, 353, 354, 365, 375, 377, 413, 416, 428, 440, 460, 483, 486, 486, 522, 528, 540, 545, 561, 573, 575, 582, 734, 741, 801, 810], "ζ = 1/2": [93, 99, 101, 116, 119, 125, 125, 127, 128, 140, 158, 180, 182, 183, 200, 203, 203, 203, 226, 227, 232, 239, 247, 252, 264, 279, 280, 302, 304, 309, 324, 331, 332, 346, 350, 352, 354, 358, 377, 378, 393, 397, 422, 434, 466, 476, 501, 502, 527, 528, 539, 540, 568, 576, 577, 586, 741, 744, 804, 806]}, "(0, ζ, 0)": {"ζ = 0": [0, 0, 0, 94, 104, 134, 140, 147, 148, 163, 176, 176, 182, 183, 194, 197, 212, 212, 218, 224, 225, 231, 240, 242, 261, 270, 277, 279, 281, 288, 302, 325, 326, 327, 346, 354, 362, 371, 375, 397, 421, 425, 446, 448, 448, 454, 478, 481, 514, 529, 540, 548, 553, 574, 578, 583, 733, 746, 797, 812], "ζ = 1/4*": [60, 62, 100, 105, 108, 125, 143, 146, 152, 155, 159, 173, 180, 181, 190, 192, 204, 214, 219, 227, 228, 244, 249, 254, 266, 268, 282, 288, 302, 308, 313, 314, 320, 331, 344, 354, 360, 364, 371, 406, 408, 410, 436, 448, 455, 462, 480, 485, 529, 530, 540, 541, 550, 576, 579, 586, 736, 746, 797, 811], "ζ = 1/2": [98, 98, 102, 102, 113, 113, 141, 141, 161, 161, 165, 165, 178, 178, 186, 186, 204, 204, 235, 235, 239, 239, 255, 255, 273, 273, 292, 292, 305, 305, 331, 331, 333, 333, 337, 337, 359, 359, 380, 380, 412, 412, 429, 429, 468, 468, 484, 484, 533, 533, 541, 541, 564, 564, 584, 584, 744, 744, 802, 802]}, "(0, 0, ζ)": {"ζ = 0": [0, 0, 0, 94, 107, 134, 145, 147, 157, 171, 175, 176, 182, 183, 195, 197, 210, 212, 212, 225, 225, 226, 242, 260, 261, 273, 279, 281, 282, 291, 300, 323, 326, 327, 327, 348, 359, 371, 374, 397, 424, 424, 446, 448, 454, 456, 477, 481, 516, 529, 530, 548, 552, 574, 578, 583, 733, 742, 797, 812], "ζ = 1/4*": [42, 45, 77, 92, 102, 134, 136, 144, 153, 166, 175, 184, 184, 188, 193, 196, 199, 215, 222, 225, 226, 230, 245, 253, 262, 264, 277, 284, 288, 296, 296, 318, 327, 329, 335, 352, 354, 362, 373, 386, 426, 429, 443, 450, 454, 464, 476, 480, 519, 528, 538, 548, 551, 570, 578, 582, 734, 741, 800, 811], "ζ = 1/2": [75, 75, 81, 81, 126, 126, 132, 132, 157, 157, 178, 178, 184, 184, 201, 201, 204, 204, 224, 224, 238, 238, 246, 246, 262, 262, 274, 274, 291, 291, 314, 314, 332, 332, 339, 339, 363, 363, 367, 367, 432, 432, 442, 442, 466, 466, 476, 476, 524, 524, 549, 549, 557, 557, 580, 580, 738, 738, 806, 806]}}, "density_of_states": {"bin_width_cm-1": 50, "percent_of_modes": [0, 4, 11, 12, 10, 10, 11, 9, 6, 7, 7, 6, 0, 0, 3, 1, 2]}, "mean_frequency_cm-1": 340, "mean_frequency_by_element_cm-1": {"Ca": 209, "Sc": 295, "Ta": 179, "O": 418}, "debye_temperature_of_the_mean_frequency_K": 652, "widest_gap_cm-1": 146, "branch_groups": [{"branches": 48, "range_cm-1": [0, 502], "kinetic_energy_percent": {"O": 51, "Ca": 25, "Sc": 12, "Ta": 12}}, {"branches": 8, "range_cm-1": [514, 586], "kinetic_energy_percent": {"O": 97}}, {"branches": 2, "range_cm-1": [732, 750], "kinetic_energy_percent": {"O": 94}}, {"branches": 2, "range_cm-1": [795, 812], "kinetic_energy_percent": {"O": 98}}], "zero_point_energy_meV_per_atom": 63.2, "vibrational_free_energy_meV_per_atom": {"50 K": 63, "100 K": 62, "200 K": 53, "298 K": 37, "600 K": -50, "1000 K": -222}, "vibrational_entropy_J_per_K_mol_atoms": {"50 K": 0.9, "100 K": 4.3, "200 K": 12.5, "298 K": 19.6, "600 K": 34.8, "1000 K": 47.0}, "isochoric_heat_capacity_J_per_K_mol_atoms": {"50 K": 2.4, "100 K": 7.9, "200 K": 15.8, "298 K": 19.6, "600 K": 23.3, "1000 K": 24.3}, "isochoric_specific_heat_at_298_K_J_per_g_K": 0.487, "mean_on_site_force_constant_N_per_m": {"Ca": 121, "Sc": 264, "Ta": 495, "O": 195}, "rms_displacement_along_one_axis_at_298_K_Å": {"Ca": 0.083, "Sc": 0.062, "Ta": 0.054, "O": 0.081}, "rms_displacement_along_one_axis_at_0_K_Å": {"Ca": 0.049, "Sc": 0.039, "Ta": 0.027, "O": 0.057}, "rms_displacement_by_axis_at_298_K_Å": {"Ca": {"a": 0.082, "b": 0.079, "c": 0.086}, "Sc": {"a": 0.063, "b": 0.061, "c": 0.064}, "Ta": {"a": 0.055, "b": 0.053, "c": 0.055}, "O": {"a": 0.079, "b": 0.08, "c": 0.082}}}, "structure": {"cell": {"a": 5.487, "b": 5.655, "c": 9.586, "beta": 124.97}, "sites": [["Ca", "4e", 0.2612, 0.0507, 0.7486], ["Sc", "2a", 0, 0, 0], ["Ta", "2d", 0.5, 0, 0.5], ["O", "4e", 0.1598, 0.0337, 0.2573], ["O", "4e", 0.2576, 0.6964, 0.0492], ["O", "4e", 0.3601, 0.2108, 0.0536]], "relaxed_in": "r²SCAN", "starting_structure": "a calculated one from the Materials Project"}, "ground_state": {"method": "r²SCAN", "program": "dft", "energy_above_hull_meV_per_atom": 0, "magnetic_order": "none"}, "notes_on_the_results": {"notes": ["The optical frequencies at Γ are without the shift of the longitudinal modes, which takes none above the highest.", "The zone's boundary is listed only where a wave doubles the cell. The softest mode there has 55% of its kinetic energy on Ta, 20% on O and 16% on Ca, and moves the atoms mostly along a."]}, "run_times": {"this_property": ["r²SCAN single point, 37 runs (20 atoms, 48 k-points): 13 to 27 s each on 4 vCPUs (AMD EPYC), summing to 14 min.", "r²SCAN single point, 108 runs (40 atoms, 24 k-points): 9 to 22 s each on 16 vCPUs (AMD EPYC), summing to 29 min.", "r²SCAN DFPT permittivity and Born charges with their ground state (20 atoms, 36 k-points, further k-points of its own for the field's response): 20 s on 16 vCPUs (AMD EPYC).", "phonopy, phonon spectrum and thermal properties from given force constants (20 atoms): 5 s on 4 vCPUs (AMD EPYC).", "phonopy, phonon density of states from given force constants (20 atoms): 3 s on 4 vCPUs (AMD EPYC).", "phonopy, phonon dispersion from given force constants (20 atoms): 2 s on 4 vCPUs (AMD EPYC).", "Together these used 8.9 vCPU-hours."]}}